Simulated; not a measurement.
{"formula": "Cs2OsBr2F4", "space_group": "Fmmm", "property": "Mössbauer parameters", "of": {"nucleus": "189Os"}, "method": {"name": "r²SCAN+rVV10", "program": "dft", "known_error": "These runs use the DFT code's usual PAW data, as the ground state did."}, "notes": ["The parameters are for atoms at rest. Velocities are for the γ ray of 36.2 keV. The coupling is eQVzz, for the ground level's tabulated quadrupole moment Q of +860 mb (Stone, IAEA, INDC(NDS)-0833, 2021).", "The hyperfine field rests on the calculated magnetic order, leaves out its orbital and dipolar parts, which can be as large, and isn't given as a value. It has hardly been tested at this nucleus, and may be several times off.", "The isomer shift is against a source of ¹⁸⁹Ir, from the density at the nucleus by a straight line that is fitted to the measured shifts of 5 sites. So few sites, none of them in an alloy, make the known error itself unsure, and three of them are complex ions, which we calculated in salts of our own choice. We haven't compared this nucleus's calculated couplings with measured ones.", "Spin–orbit coupling is left out, which can move the gradients at and beside Os. In our tests it moved some heavy elements' by next to nothing, and Bi's in Bi₂Se₃ by over half.", "The gradients are those of the magnetic state, whose order, uneven filling of the orbitals or slight distortion can give a site a gradient or an asymmetry that the structure's symmetry forbids.", "The gradient at Os depends on how its open d shell is filled, which spin–orbit coupling, left out here, can change. In our tests on four salts of Fe with nearly degenerate d orbitals, the splittings were mostly 1.6 to 3 times too large.", "The remaining notes are on the crystal's structure and ground state.", "Without a U, the gap in r²SCAN+rVV10 of a compound with moments on an open d shell can be several times too narrow.", "The magnetic orders were compared without spin–orbit coupling, which is strong on Os, and can change which is lowest.", "r²SCAN+rVV10 can choose the wrong magnetic order, or give one to a crystal that really has none."], "caution": "The crystal's structure or ground state is in some doubt; see the notes after the results.", "values": {"sites": {"Os": {"isomer_shift_mm_per_s": 1.09, "quadrupole_coupling_mm_per_s": 20.23, "Vzz_1e21_V_per_m2": 28.4, "asymmetry": 0.29, "Vzz_axis": "along b (towards a neighbouring F)", "contact_hyperfine_field_T": null}}}, "structure": {"cell": {"a": 8.435, "b": 9.692, "c": 10.442}, "sites": [["Cs", "8f", 0.25, 0.25, 0.25], ["Os", "4a", 0, 0, 0], ["Br", "8g", 0.2949, 0, 0], ["F", "8h", 0, 0.1974, 0], ["F", "8i", 0, 0, 0.1901]], "relaxed_in": "r²SCAN+rVV10", "starting_structure": "a calculated one from the Alexandria database"}, "ground_state": {"method": "r²SCAN+rVV10", "program": "dft", "energy_above_hull_meV_per_atom": 27, "magnetic_order": "antiferromagnetic"}, "notes_on_the_results": {"notes": ["At Os the calculation gives a contact hyperfine field of size 84.2 T.", "By Löwdin's projections in the DFT code, Os's d orbitals hold 5.97 electrons, and dxy + dx²−y² − (dxz + dyz)/2 − dz² is +0.83, with z along the axis of Vzz. These counts move charge from anions to cations, so they compare only between sites with like neighbours, and to about 0.03 electron. A positive imbalance makes Vzz more positive, but uneven p orbitals, which aren't counted, often outweigh it.", "The remaining notes are on the crystal's structure and ground state.", "The crystal's relaxation began in space group I4/mmm with 9 atoms in the primitive cell, and didn't keep that symmetry.", "By the formula's charges, its Os has four 5d electrons, and in an octahedron spin–orbit coupling usually leaves such an ion with no moment (J = 0). So the real crystal may well have no moments on Os, and no order of them. In our tests K₂OsBr₆ and Ba₂YIrO₆ kept their moments even with the coupling, though both are really non-magnetic (Warzanowski et al., doi:10.1103/PhysRevB.108.125120, 2023; and Hammerath et al., arXiv:1707.06027, 2017)."]}, "run_times": {"this_property": ["r²SCAN+rVV10 single point with electric field gradients (18 atoms, 108 k-points, spin-polarised): 47 s on 4 vCPUs (Intel Xeon).", "r²SCAN+rVV10 single point (18 atoms, 108 k-points, spin-polarised): 34 s on 16 vCPUs (Intel Xeon).", "Together these used 12 vCPU-minutes."]}}